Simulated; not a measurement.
{"formula": "KSF5", "space_group": "Cc", "property": "relaxed structure and formation energy", "method": {"name": "r²SCAN", "program": "dft", "known_error": "On oxides and halides in our tests, it missed measured formation enthalpies by 0.07 eV per atom and volumes by 1% on average. Its competing phases and elements may have used any of our builds. Put on one zero, their energies agreed within 0.13 meV per atom in nine of ten, but about one magnetic run in fifty ended in another state."}, "notes": ["The hull is built from a list of measured and predicted phases of these elements, in the same method. Most of those were relaxed by a learned potential and then loosely by DFT, which in a few left the potential's cell as it was.", "A label such as F1 counts that element's sites, in the structure's order.", "The formation energy is relative to bcc K, orthorhombic S₈ and F₂ molecules.", "The gap of a halide in r²SCAN is typically 25 to 35% too narrow, by our tests."], "values": {"formation_energy_eV_per_atom": -2.12, "energy_above_hull_meV_per_atom": 9, "cohesive_energy_eV_per_atom": 3.29, "band_gap_eV": 6.03, "gap_is_direct": false, "least_direct_gap_eV": 6.1, "density_g_per_cm3": 2.56, "volume_Å3_per_atom": 15.42, "magnetic_order": "none", "dimensions_of_bonding": 3, "is_polar": true, "nearest_neighbours_Å": {"S–F": 1.59, "K–F": 2.69}, "neighbours": {"K": "9 F at 2.69 to 3.14 Å [1 more F at 3.43 Å]", "S": "5 F (1 at 1.59, 2 at 1.75 and 2 at 1.76 Å)", "F1, F2, F3 and F5": "1 S at 1.75 to 1.76 Å and 2 K at 2.69 to 2.89 Å", "F4": "1 S at 1.59 Å and 1 K at 3.14 Å"}, "shortest_distances_of_other_pairs_Å": {"K–S": 3.52}, "lowest_mixture_of_other_formulas": [{"formula": "SF6", "space_group": "P-3m1", "share_of_atoms": 0.667, "formation_energy_eV_per_atom": -1.915, "structure_is_from": "the Materials Project"}, {"formula": "KF", "space_group": "Fm-3m", "share_of_atoms": 0.286, "formation_energy_eV_per_atom": -2.929, "structure_is_from": "the Materials Project"}, {"formula": "S", "share_of_atoms": 0.048}], "energy_above_that_mixture_meV_per_atom": -6}, "structure": {"cell": {"a": 8.011, "b": 6.029, "c": 9.327, "beta": 106.54}, "sites": [["K", "4a", 0, 0.0479, 0], ["S", "4a", 0.0089, 0.4971, 0.2424], ["F", "4a", 0.0818, 0.2296, 0.299], ["F", "4a", 0.1734, 0.3912, 0.8914], ["F", "4a", 0.3237, 0.1208, 0.6171], ["F", "4a", 0.402, 0.0214, 0.8614], ["F", "4a", 0.4157, 0.263, 0.2055]], "relaxed_in": "r²SCAN", "before_relaxation": {"source": "a calculated one from the Alexandria database", "space_group": "Cc", "cell": {"a": 8.212, "b": 6.23, "c": 9.585, "beta": 107.18}, "sites": [["K", "4a", 0, 0.0422, 0], ["S", "4a", 0.0076, 0.4944, 0.2447], ["F", "4a", 0.0736, 0.2269, 0.2949], ["F", "4a", 0.1665, 0.4064, 0.9022], ["F", "4a", 0.3303, 0.1109, 0.6064], ["F", "4a", 0.3903, 0.0282, 0.8509], ["F", "4a", 0.4236, 0.2599, 0.2084]]}}, "notes_on_the_results": {"notes": ["DFT reaches this structure both by itself and after a learned potential has taken the relaxation's first steps. No distortion of lower symmetry was looked for, except any that an order of spins or orbitals brings, so the crystal may be unstable against one.", "The crystal lies 9 meV per atom above another structure of this formula, one built by analogy with a form of RbSF₅, in space group Pnma. That structure has a formation energy of −2.129 eV per atom and 14.9 Å³ per atom, and is listed with 28 atoms in its primitive cell. On its own mesh of k-points, that structure's gap is 5.4 eV in r²SCAN.", "No moments survive from a start with parallel spins.", "The band gap is indirect, from a point near k = (0.05, 0.64, 0.05) to Γ. The least direct gap lies at the zone-boundary point k = (1, 0, 0). Here k is in the reciprocal axes of the conventional cell."]}, "run_times": {"relaxation_and_ground_state": ["The learned potential PET-MAD, first guess at the structure, which DFT may not use (14 atoms): 13 s on 4 vCPUs (Intel Xeon).", "r²SCAN single point, 3 runs (14 atoms): from 11 s to 29 s (both of those: 48 k-points, spin-polarised) on 4 vCPUs, summing to 57 s.", "r²SCAN relaxation (14 atoms, 48 k-points, 7 steps): 6 s on 16 vCPUs (AMD EPYC).", "r²SCAN relaxation (14 atoms, 30 k-points, 6 steps): 25 s on 4 vCPUs (Intel Xeon).", "r²SCAN single point with band energies (14 atoms, 48 k-points, bands at 78 k-points): 7 s on 16 vCPUs (AMD EPYC).", "r²SCAN single point with band energies (14 atoms, 48 k-points, bands at 33 k-points): 25 s on 4 vCPUs (Intel Xeon).", "Together these used 11 vCPU-minutes."]}}